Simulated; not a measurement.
{"series": "decomposition of an adsorbed fragment, as the crystal changes (reaction: AsH* → As* + H*; face: (001)-2×1; cover of the other sites: none; strain: that of growth on Si; bridging the two atoms of one dimer (Si and Si))", "what_changes": "the crystal", "about": "These values are gathered from the members' own records, and the series may have further members that aren't given here. A pair of members is compared in the methods that have both. The methods disagree on it if two put it in opposite orders, each by more than any stated margin, and it's otherwise too close to tell if one is within that margin. Signs are counted likewise. A percentage is null where the mean size is within the margin. Agreement between methods doesn't show that they're right.", "quantities": [{"quantity": "the barrier from the lowest earlier minimum on the surface to the saddle, in eV", "methods_and_checks": ["Plane-wave PAW DFT on slabs in the DFT code, with no zero-point terms. A learned potential proposed the structures, r²SCAN+rVV10 converged them, and any other method is a single point on those. This sort of step missed our check against measurements. Against a barrier that we estimated from the measured lifetime of SiH₃ on Si(001) and an assumed prefactor, with zero-point terms added and the lowest of our mechanisms, r²SCAN+rVV10 was 0.34 eV too low (36% of its size). On the same structures the error was 0.34 eV (37%) in HSE06-D3(BJ), 0.53 eV (56%) in rev-vdW-DF2, 0.40 eV (43%) in RPBE. RPBE has no dispersion term, so can put a state that dispersion binds, as it does a large adsorbed molecule, far too high. The methods' agreement is therefore also counted without it."], "members": [{"member": "Si", "note": "Its own record lists a doubt.", "r²SCAN+rVV10": 0.64, "HSE06-D3(BJ)": 0.8, "rev-vdW-DF2": 0.59, "RPBE": 0.62}, {"member": "Si₀.₅Ge₀.₅", "r²SCAN+rVV10": 0.58, "HSE06-D3(BJ)": 0.76, "rev-vdW-DF2": 0.53, "RPBE": 0.55}], "agreement": {"margin": 0.03, "all methods but RPBE": {"on_each_member's_sign": {"agree": 2, "disagree": 0}, "on_each_pair's_order": {"agree": 1, "disagree": 0}}, "all methods": {"on_each_member's_sign": {"agree": 2, "disagree": 0}, "on_each_pair's_order": {"agree": 1, "disagree": 0}}, "HSE06-D3(BJ) against r²SCAN+rVV10": {"on_each_member's_sign": {"agree": 2, "disagree": 0}, "on_each_pair's_order": {"agree": 1, "disagree": 0}, "mean_difference": 0.17, "mean_absolute_difference_as_percent_of_the_mean_size": 27.9, "mean_absolute_difference_in_changes_between_members_as_percent_of_their_mean_size": 33.3}, "rev-vdW-DF2 against r²SCAN+rVV10": {"on_each_member's_sign": {"agree": 2, "disagree": 0}, "on_each_pair's_order": {"agree": 1, "disagree": 0}, "mean_difference": -0.05, "mean_absolute_difference_as_percent_of_the_mean_size": 8.2, "mean_absolute_difference_in_changes_between_members_as_percent_of_their_mean_size": 0.0}, "RPBE against r²SCAN+rVV10": {"on_each_member's_sign": {"agree": 2, "disagree": 0}, "on_each_pair's_order": {"agree": 1, "disagree": 0}, "mean_difference": -0.025, "mean_absolute_difference_as_percent_of_the_mean_size": 4.1, "mean_absolute_difference_in_changes_between_members_as_percent_of_their_mean_size": 16.7}}}, {"quantity": "the largest rise on the whole way from the reactants to the products, any desorption included, in eV", "methods_and_checks": ["Plane-wave PAW DFT on slabs in the DFT code, with no zero-point terms. A learned potential proposed the structures, r²SCAN+rVV10 converged them, and any other method is a single point on those. This sort of step missed our check against measurements. Against a barrier that we estimated from the measured lifetime of SiH₃ on Si(001) and an assumed prefactor, with zero-point terms added and the lowest of our mechanisms, r²SCAN+rVV10 was 0.34 eV too low (36% of its size). On the same structures the error was 0.34 eV (37%) in HSE06-D3(BJ), 0.53 eV (56%) in rev-vdW-DF2, 0.40 eV (43%) in RPBE. RPBE has no dispersion term, so can put a state that dispersion binds, as it does a large adsorbed molecule, far too high. The methods' agreement is therefore also counted without it."], "members": [{"member": "Si", "note": "Its own record lists a doubt.", "r²SCAN+rVV10": 0.64, "HSE06-D3(BJ)": 0.8, "rev-vdW-DF2": 0.59, "RPBE": 0.62}, {"member": "Si₀.₅Ge₀.₅", "r²SCAN+rVV10": 0.58, "HSE06-D3(BJ)": 0.76, "rev-vdW-DF2": 0.53, "RPBE": 0.55}], "agreement": {"margin": 0.03, "all methods but RPBE": {"on_each_member's_sign": {"agree": 2, "disagree": 0}, "on_each_pair's_order": {"agree": 1, "disagree": 0}}, "all methods": {"on_each_member's_sign": {"agree": 2, "disagree": 0}, "on_each_pair's_order": {"agree": 1, "disagree": 0}}, "HSE06-D3(BJ) against r²SCAN+rVV10": {"on_each_member's_sign": {"agree": 2, "disagree": 0}, "on_each_pair's_order": {"agree": 1, "disagree": 0}, "mean_difference": 0.17, "mean_absolute_difference_as_percent_of_the_mean_size": 27.9, "mean_absolute_difference_in_changes_between_members_as_percent_of_their_mean_size": 33.3}, "rev-vdW-DF2 against r²SCAN+rVV10": {"on_each_member's_sign": {"agree": 2, "disagree": 0}, "on_each_pair's_order": {"agree": 1, "disagree": 0}, "mean_difference": -0.05, "mean_absolute_difference_as_percent_of_the_mean_size": 8.2, "mean_absolute_difference_in_changes_between_members_as_percent_of_their_mean_size": 0.0}, "RPBE against r²SCAN+rVV10": {"on_each_member's_sign": {"agree": 2, "disagree": 0}, "on_each_pair's_order": {"agree": 1, "disagree": 0}, "mean_difference": -0.025, "mean_absolute_difference_as_percent_of_the_mean_size": 4.1, "mean_absolute_difference_in_changes_between_members_as_percent_of_their_mean_size": 16.7}}}, {"quantity": "the reaction energy, in eV", "methods_and_checks": ["Plane-wave PAW DFT on slabs in the DFT code, with no zero-point terms. A learned potential proposed the structures, r²SCAN+rVV10 converged them, and any other method is a single point on those. This sort of step missed our check against measurements. Against a barrier that we estimated from the measured lifetime of SiH₃ on Si(001) and an assumed prefactor, with zero-point terms added and the lowest of our mechanisms, r²SCAN+rVV10 was 0.34 eV too low (36% of its size). On the same structures the error was 0.34 eV (37%) in HSE06-D3(BJ), 0.53 eV (56%) in rev-vdW-DF2, 0.40 eV (43%) in RPBE. RPBE has no dispersion term, so can put a state that dispersion binds, as it does a large adsorbed molecule, far too high. The methods' agreement is therefore also counted without it."], "members": [{"member": "Si", "note": "Its own record lists a doubt.", "r²SCAN+rVV10": -0.27, "HSE06-D3(BJ)": -0.16, "rev-vdW-DF2": -0.05, "RPBE": -0.09}, {"member": "Si₀.₅Ge₀.₅", "r²SCAN+rVV10": -0.13, "HSE06-D3(BJ)": 0.02, "rev-vdW-DF2": -0.07, "RPBE": -0.08}], "agreement": {"margin": 0.03, "all methods but RPBE": {"on_each_member's_sign": {"agree": 1, "disagree": 0, "too_close_to_tell": 1}, "on_each_pair's_order": {"agree": 0, "disagree": 0, "too_close_to_tell": 1}}, "all methods": {"on_each_member's_sign": {"agree": 1, "disagree": 0, "too_close_to_tell": 1}, "on_each_pair's_order": {"agree": 0, "disagree": 0, "too_close_to_tell": 1}}, "HSE06-D3(BJ) against r²SCAN+rVV10": {"on_each_member's_sign": {"agree": 1, "disagree": 0, "too_close_to_tell": 1}, "on_each_pair's_order": {"agree": 1, "disagree": 0}, "mean_difference": 0.13, "mean_absolute_difference_as_percent_of_the_mean_size": 65.0, "mean_absolute_difference_in_changes_between_members_as_percent_of_their_mean_size": 28.6}, "rev-vdW-DF2 against r²SCAN+rVV10": {"on_each_member's_sign": {"agree": 2, "disagree": 0}, "on_each_pair's_order": {"agree": 0, "disagree": 0, "too_close_to_tell": 1}, "mean_difference": 0.14, "mean_absolute_difference_as_percent_of_the_mean_size": 70.0, "mean_absolute_difference_in_changes_between_members_as_percent_of_their_mean_size": 114.3}, "RPBE against r²SCAN+rVV10": {"on_each_member's_sign": {"agree": 2, "disagree": 0}, "on_each_pair's_order": {"agree": 0, "disagree": 0, "too_close_to_tell": 1}, "mean_difference": 0.115, "mean_absolute_difference_as_percent_of_the_mean_size": 57.5, "mean_absolute_difference_in_changes_between_members_as_percent_of_their_mean_size": 92.9}}}]}